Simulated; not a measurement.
{"material": "amorphous Sc₀.₆Hf₀.₄O₁.₇ on 4H-SiC", "family": "amorphous insulators on GaN and silicon carbide", "design": {"channel": "4H-SiC", "host": "Sc", "guest": "Hf", "share": 0.4, "nitrogen": 0}, "what": "one periodic stack of amorphous Sc₀.₆Hf₀.₄O₁.₇ and 4H-SiC(0001), with two interfaces", "formula": "Hf15Sc22C120H24O75Si120", "method": "Quenched from the melt with the learned potential PET-MAD, and partly relaxed in r²SCAN with the channel's inner planes held. The barriers use this stack's line-up, HSE06 edges for the channel, and dielectric-dependent PBE0 edges for the vibrating glass. The channel is two mirrored halves, whose backs are capped with hydrogen and face each other across a gap.", "check_against_measurements": {"summary": "Barriers for holes were compared with 18 photoemission values from three groups, mostly of simple oxides on GaN. A change of insulator within one group's values was 0.63 eV off, against 1.03 eV for predicting no change, but among the metal oxides alone it was hardly better than predicting no change. Barriers for electrons failed the same check (1.6 eV off, no better than no change), and oxynitrides, the interface's own dipole and the other properties are unchecked.", "properties": {"barrier for holes": {"bar": "missed, with an error in a change of 0.63 eV, where 0.5 was allowed and predicting no change gives 1.03", "least_change_taken_as_resolved": "0.65 eV"}}, "failed": {"barrier for electrons": "an error in a change of 1.63 eV, against a bar of 0.50 and 1.60 for predicting no change"}}, "known_limit": "Against 12 measured cases on GaN and SiC, ten of this method's conduction edges were within about 0.8 eV, as often high as low. MgO's was about 3 eV too low, and that of an oxide of Al and Ti 1.5 eV too high. So a change in the barrier for electrons between insulators was no better than predicting none.", "caveats": ["By our own rule, a cell is partly crystallised if its cations' strongest Bragg peak is over half a perfect crystal's. Glassy ones have 0.15 to 0.4 of it, and some lie between.", "The hybrid's gaps of these glasses can miss those of real films by about 2 eV either way. Silica's is 9.9 eV against a measured 8.9 (Afanas'ev and Stesmans, 2000), and MgO's barriers on GaN are 2.3 eV for holes and 0.1 for electrons, against a measured 1.2 and 2.8 (Supardan and colleagues, 2019)."], "quench_ps": 13.8, "partly_crystallised": false, "strongest_bragg_peak_of_the_cations": 0.411, "barriers_ev": {"electrons": 0.55, "holes": 2.416}, "r2scan_gap_at_one_k_point_ev": 3.004, "largest_force_left_ev_angstrom": 0.124, "structure_from_learned_potential": {"lattice_angstrom": [[9.228, 5.328, 0.0], [-9.228, 5.328, 0.0], [0.0, 0.0, 43.708]], "sites_fractional": [["Si", 0.9958, 0.4956, 0.6257], ["Si", 0.1642, 0.8288, 0.6272], ["Si", 0.0027, 0.0004, 0.6267], ["Si", 0.1657, 0.3333, 0.627], ["Si", 0.3317, 0.6677, 0.6275], ["Si", 0.3318, 0.1674, 0.6273], ["Si", 0.5002, 0.5027, 0.629], ["Si", 0.6648, 0.8361, 0.6267], ["Si", 0.4987, 0.0013, 0.6265], ["Si", 0.666, 0.3309, 0.6287], ["Si", 0.8323, 0.6699, 0.6276], ["Si", 0.8354, 0.1665, 0.6265], ["C", 0.1643, 0.6637, 0.6124], ["C", 0.3307, 0.9993, 0.6132], ["C", 0.1672, 0.1674, 0.6123], ["C", 0.334, 0.5016, 0.6135], ["C", 0.498, 0.8343, 0.6125], ["C", 0.5008, 0.3348, 0.6141], ["C", 0.6651, 0.668, 0.6132], ["C", 0.8342, 0.9996, 0.6127], ["C", 0.6673, 0.1668, 0.6129], ["C", 0.8297, 0.5, 0.6136], ["C", 0.0001, 0.8325, 0.6125], ["C", 0.9996, 0.3321, 0.6118], ["Si", 0.1663, 0.6661, 0.5693], ["Si", 0.3325, 0.9999, 0.5696], ["Si", 0.1669, 0.1668, 0.5694], ["Si", 0.3337, 0.5004, 0.5699], ["Si", 0.4995, 0.8334, 0.5694], ["Si", 0.5003, 0.3339, 0.5701], ["Si", 0.6661, 0.6666, 0.5698], ["Si", 0.8335, 0.9999, 0.5694], ["Si", 0.6668, 0.167, 0.5695], ["Si", 0.8321, 0.4999, 0.5698], ["Si", 1.0, 0.8331, 0.5694], ["Si", 0.0001, 0.333, 0.5691], ["C", 0.1667, 0.5, 0.5551], ["C", 0.3333, 0.8333, 0.5551], ["C", 0.1667, 1.0, 0.5551], ["C", 0.3333, 0.3333, 0.5551], ["C", 0.5, 0.6667, 0.5551], ["C", 0.5, 0.1667, 0.5551], ["C", 0.6667, 0.5, 0.5551], ["C", 0.8333, 0.8333, 0.5551], ["C", 0.6667, 1.0, 0.5551], ["C", 0.8333, 0.3333, 0.5551], ["C", 0.0, 0.6667, 0.5551], ["C", 0.0, 0.1667, 0.5551], ["Si", 0.1667, 0.5, 0.5118], ["Si", 0.3333, 0.8333, 0.5118], ["Si", 0.1667, 1.0, 0.5118], ["Si", 0.3333, 0.3333, 0.5118], ["Si", 0.5, 0.6667, 0.5118], ["Si", 0.5, 0.1667, 0.5118], ["Si", 0.6667, 0.5, 0.5118], ["Si", 0.8333, 0.8333, 0.5118], ["Si", 0.6667, 1.0, 0.5118], ["Si", 0.8333, 0.3333, 0.5118], ["Si", 0.0, 0.6667, 0.5118], ["Si", 0.0, 0.1667, 0.5118], ["C", 0.1667, 0.6667, 0.4973], ["C", 0.3333, 0.0, 0.4973], ["C", 0.1667, 0.1667, 0.4973], ["C", 0.3333, 0.5, 0.4973], ["C", 0.5, 0.8333, 0.4973], ["C", 0.5, 0.3333, 0.4973], ["C", 0.6667, 0.6667, 0.4973], ["C", 0.8333, 0.0, 0.4973], ["C", 0.6667, 0.1667, 0.4973], ["C", 0.8333, 0.5, 0.4973], ["C", 0.0, 0.8333, 0.4973], ["C", 0.0, 0.3333, 0.4973], ["Si", 0.1667, 0.6667, 0.4541], ["Si", 0.3333, 0.0, 0.4541], ["Si", 0.1667, 0.1667, 0.4541], ["Si", 0.3333, 0.5, 0.4541], ["Si", 0.5, 0.8333, 0.4541], ["Si", 0.5, 0.3333, 0.4541], ["Si", 0.6667, 0.6667, 0.4541], ["Si", 0.8333, 0.0, 0.4541], ["Si", 0.6667, 0.1667, 0.4541], ["Si", 0.8333, 0.5, 0.4541], ["Si", 0.0, 0.8333, 0.4541], ["Si", 0.0, 0.3333, 0.4541], ["C", 1.0, 0.5, 0.4399], ["C", 0.1667, 0.8333, 0.4399], ["C", 0.0, 0.0, 0.4399], ["C", 0.1667, 0.3333, 0.4399], ["C", 0.3333, 0.6667, 0.4399], ["C", 0.3333, 0.1667, 0.4399], ["C", 0.5, 0.5, 0.4399], ["C", 0.6667, 0.8333, 0.4399], ["C", 0.5, 1.0, 0.4399], ["C", 0.6667, 0.3333, 0.4399], ["C", 0.8333, 0.6667, 0.4399], ["C", 0.8333, 0.1667, 0.4399], ["Si", 1.0, 0.5, 0.3966], ["Si", 0.1667, 0.8333, 0.3966], ["Si", 0.0, 0.0, 0.3966], ["Si", 0.1667, 0.3333, 0.3966], ["Si", 0.3333, 0.6667, 0.3966], ["Si", 0.3333, 0.1667, 0.3966], ["Si", 0.5, 0.5, 0.3966], ["Si", 0.6667, 0.8333, 0.3966], ["Si", 0.5, 1.0, 0.3966], ["Si", 0.6667, 0.3333, 0.3966], ["Si", 0.8333, 0.6667, 0.3966], ["Si", 0.8333, 0.1667, 0.3966], ["C", 0.1667, 0.6667, 0.3821], ["C", 0.3333, 0.0, 0.3821], ["C", 0.1667, 0.1667, 0.3821], ["C", 0.3333, 0.5, 0.3821], ["C", 0.5, 0.8333, 0.3821], ["C", 0.5, 0.3333, 0.3821], ["C", 0.6667, 0.6667, 0.3821], ["C", 0.8333, 0.0, 0.3821], ["C", 0.6667, 0.1667, 0.3821], ["C", 0.8333, 0.5, 0.3821], ["C", 0.0, 0.8333, 0.3821], ["C", 0.0, 0.3333, 0.3821], ["H", 0.1667, 0.6667, 0.3576], ["H", 0.3333, 0.0, 0.3576], ["H", 0.1667, 0.1667, 0.3576], ["H", 0.3333, 0.5, 0.3576], ["H", 0.5, 0.8333, 0.3576], ["H", 0.5, 0.3333, 0.3576], ["H", 0.6667, 0.6667, 0.3576], ["H", 0.8333, 0.0, 0.3576], ["H", 0.6667, 0.1667, 0.3576], ["H", 0.8333, 0.5, 0.3576], ["H", 0.0, 0.8333, 0.3576], ["H", 0.0, 0.3333, 0.3576], ["Si", 0.0022, 0.5015, 0.0002], ["Si", 0.1674, 0.8321, 0.9993], ["Si", 0.0038, 0.0021, 0.0002], ["Si", 0.1666, 0.3333, 0.0006], ["Si", 0.3353, 0.6663, 0.0003], ["Si", 0.3304, 0.1625, 0.9994], ["Si", 0.5001, 0.5007, 0.9992], ["Si", 0.6709, 0.8377, 0.9987], ["Si", 0.5008, 0.0001, 0.9994], ["Si", 0.672, 0.3356, 0.9991], ["Si", 0.8316, 0.6666, 0.9981], ["Si", 0.8348, 0.1694, 0.0], ["C", 0.1678, 0.6674, 0.0143], ["C", 0.3324, 0.9984, 0.014], ["C", 0.1684, 0.1668, 0.0148], ["C", 0.3345, 0.5, 0.0146], ["C", 0.5025, 0.8343, 0.0136], ["C", 0.5008, 0.3316, 0.0127], ["C", 0.6666, 0.6682, 0.0135], ["C", 0.8371, 0.0032, 0.0141], ["C", 0.6679, 0.168, 0.0141], ["C", 0.8352, 0.5018, 0.0138], ["C", 0.0005, 0.8329, 0.0132], ["C", 0.0003, 0.335, 0.0146], ["Si", 0.1667, 0.6669, 0.0575], ["Si", 0.3329, 0.9997, 0.0573], ["Si", 0.1671, 0.1665, 0.0577], ["Si", 0.3339, 0.5002, 0.0576], ["Si", 0.5007, 0.8335, 0.0571], ["Si", 0.5001, 0.3328, 0.0569], ["Si", 0.6665, 0.667, 0.057], ["Si", 0.834, 0.0006, 0.0574], ["Si", 0.6669, 0.1671, 0.0573], ["Si", 0.8335, 0.5003, 0.0572], ["Si", 0.9999, 0.8331, 0.0571], ["Si", 0.9998, 0.3337, 0.0577], ["C", 0.1667, 0.5, 0.0719], ["C", 0.3333, 0.8333, 0.0719], ["C", 0.1667, 1.0, 0.0719], ["C", 0.3333, 0.3333, 0.0719], ["C", 0.5, 0.6667, 0.0719], ["C", 0.5, 0.1667, 0.0719], ["C", 0.6667, 0.5, 0.0719], ["C", 0.8333, 0.8333, 0.0719], ["C", 0.6667, 1.0, 0.0719], ["C", 0.8333, 0.3333, 0.0719], ["C", 0.0, 0.6667, 0.0719], ["C", 0.0, 0.1667, 0.0719], ["Si", 0.1667, 0.5, 0.1152], ["Si", 0.3333, 0.8333, 0.1152], ["Si", 0.1667, 1.0, 0.1152], ["Si", 0.3333, 0.3333, 0.1152], ["Si", 0.5, 0.6667, 0.1152], ["Si", 0.5, 0.1667, 0.1152], ["Si", 0.6667, 0.5, 0.1152], ["Si", 0.8333, 0.8333, 0.1152], ["Si", 0.6667, 1.0, 0.1152], ["Si", 0.8333, 0.3333, 0.1152], ["Si", 0.0, 0.6667, 0.1152], ["Si", 0.0, 0.1667, 0.1152], ["C", 0.1667, 0.6667, 0.1296], ["C", 0.3333, 0.0, 0.1296], ["C", 0.1667, 0.1667, 0.1296], ["C", 0.3333, 0.5, 0.1296], ["C", 0.5, 0.8333, 0.1296], ["C", 0.5, 0.3333, 0.1296], ["C", 0.6667, 0.6667, 0.1296], ["C", 0.8333, 0.0, 0.1296], ["C", 0.6667, 0.1667, 0.1296], ["C", 0.8333, 0.5, 0.1296], ["C", 0.0, 0.8333, 0.1296], ["C", 0.0, 0.3333, 0.1296], ["Si", 0.1667, 0.6667, 0.1728], ["Si", 0.3333, 0.0, 0.1728], ["Si", 0.1667, 0.1667, 0.1728], ["Si", 0.3333, 0.5, 0.1728], ["Si", 0.5, 0.8333, 0.1728], ["Si", 0.5, 0.3333, 0.1728], ["Si", 0.6667, 0.6667, 0.1728], ["Si", 0.8333, 0.0, 0.1728], ["Si", 0.6667, 0.1667, 0.1728], ["Si", 0.8333, 0.5, 0.1728], ["Si", 0.0, 0.8333, 0.1728], ["Si", 0.0, 0.3333, 0.1728], ["C", 1.0, 0.5, 0.1871], ["C", 0.1667, 0.8333, 0.1871], ["C", 0.0, 0.0, 0.1871], ["C", 0.1667, 0.3333, 0.1871], ["C", 0.3333, 0.6667, 0.1871], ["C", 0.3333, 0.1667, 0.1871], ["C", 0.5, 0.5, 0.1871], ["C", 0.6667, 0.8333, 0.1871], ["C", 0.5, 1.0, 0.1871], ["C", 0.6667, 0.3333, 0.1871], ["C", 0.8333, 0.6667, 0.1871], ["C", 0.8333, 0.1667, 0.1871], ["Si", 1.0, 0.5, 0.2304], ["Si", 0.1667, 0.8333, 0.2304], ["Si", 0.0, 0.0, 0.2304], ["Si", 0.1667, 0.3333, 0.2304], ["Si", 0.3333, 0.6667, 0.2304], ["Si", 0.3333, 0.1667, 0.2304], ["Si", 0.5, 0.5, 0.2304], ["Si", 0.6667, 0.8333, 0.2304], ["Si", 0.5, 1.0, 0.2304], ["Si", 0.6667, 0.3333, 0.2304], ["Si", 0.8333, 0.6667, 0.2304], ["Si", 0.8333, 0.1667, 0.2304], ["C", 0.1667, 0.6667, 0.2449], ["C", 0.3333, 0.0, 0.2449], ["C", 0.1667, 0.1667, 0.2449], ["C", 0.3333, 0.5, 0.2449], ["C", 0.5, 0.8333, 0.2449], ["C", 0.5, 0.3333, 0.2449], ["C", 0.6667, 0.6667, 0.2449], ["C", 0.8333, 0.0, 0.2449], ["C", 0.6667, 0.1667, 0.2449], ["C", 0.8333, 0.5, 0.2449], ["C", 0.0, 0.8333, 0.2449], ["C", 0.0, 0.3333, 0.2449], ["H", 0.1667, 0.6667, 0.2693], ["H", 0.3333, 0.0, 0.2693], ["H", 0.1667, 0.1667, 0.2693], ["H", 0.3333, 0.5, 0.2693], ["H", 0.5, 0.8333, 0.2693], ["H", 0.5, 0.3333, 0.2693], ["H", 0.6667, 0.6667, 0.2693], ["H", 0.8333, 0.0, 0.2693], ["H", 0.6667, 0.1667, 0.2693], ["H", 0.8333, 0.5, 0.2693], ["H", 0.0, 0.8333, 0.2693], ["H", 0.0, 0.3333, 0.2693], ["Hf", 0.1189, 0.5669, 0.8118], ["O", 0.8299, 0.6866, 0.6652], ["O", 0.1165, 0.6987, 0.7767], ["O", 0.1535, 0.81, 0.6647], ["O", 0.7412, 0.078, 0.7941], ["Hf", 0.0933, 0.9697, 0.8271], ["Sc", 0.5127, 0.1623, 0.9363], ["O", 0.1656, 0.826, 0.9606], ["O", 0.0509, 0.5012, 0.9027], ["O", 0.5587, 0.2609, 0.8453], ["O", 0.7241, 0.9352, 0.895], ["O", 0.2619, 0.0383, 0.7891], ["Sc", 0.7729, 0.7378, 0.8003], ["O", 0.1441, 0.4156, 0.8358], ["O", 0.729, 0.3419, 0.7325], ["O", 0.1083, 0.2225, 0.782], ["Sc", 0.3077, 0.3301, 0.6934], ["O", 0.8615, 0.8703, 0.7133], ["O", 0.1291, 0.7877, 0.9034], ["O", 0.4447, 0.9294, 0.7871], ["O", 0.3498, 0.3721, 0.8568], ["O", 0.3521, 0.0349, 0.9054], ["O", 0.6659, 0.3122, 0.6669], ["Sc", 0.5782, 0.8653, 0.8139], ["O", 0.6227, 0.6379, 0.897], ["Sc", 0.1149, 0.0609, 0.7577], ["O", 0.1022, 0.1887, 0.7222], ["O", 0.8148, 0.4994, 0.9048], ["O", 0.1653, 0.3272, 0.964], ["O", 0.8099, 0.1457, 0.7229], ["O", 0.0105, 0.9998, 0.664], ["Hf", 0.1423, 0.9716, 0.9276], ["Sc", 0.9793, 0.6148, 0.8757], ["Sc", 0.0221, 0.8425, 0.6943], ["O", 0.269, 0.5428, 0.7812], ["Hf", 0.3212, 0.8709, 0.8749], ["O", 0.9869, 0.6611, 0.7155], ["Sc", 0.7142, 0.0963, 0.8743], ["O", 0.1823, 0.7212, 0.8453], ["O", 0.7753, 0.5441, 0.7803], ["Hf", 0.1031, 0.285, 0.876], ["O", 0.4946, 0.0066, 0.6642], ["Hf", 0.5743, 0.3861, 0.7531], ["O", 0.4654, 0.4403, 0.7829], ["O", 0.3171, 0.1496, 0.9607], ["Hf", 0.8467, 0.0093, 0.9346], ["O", 0.6936, 0.8626, 0.9616], ["O", 0.5611, 0.7652, 0.7195], ["Hf", 0.2825, 0.8752, 0.7538], ["Hf", 0.6778, 0.6984, 0.6944], ["Hf", 0.7863, 0.7981, 0.8741], ["O", 0.4987, 0.0091, 0.9627], ["Sc", 0.391, 0.2287, 0.8767], ["O", 0.9648, 0.7997, 0.8527], ["Sc", 0.4862, 0.1612, 0.6926], ["O", 0.7007, 0.5953, 0.837], ["O", 0.4224, 0.2619, 0.7231], ["O", 0.0258, 0.4426, 0.7214], ["O", 0.5939, 0.2501, 0.7868], ["O", 0.7544, 0.8746, 0.8347], ["Hf", 0.8702, 0.3515, 0.9279], ["O", 0.3239, 0.6611, 0.9631], ["Sc", 0.4673, 0.6143, 0.7524], ["Sc", 0.4255, 0.5984, 0.8822], ["Sc", 0.3139, 0.3384, 0.9367], ["O", 0.4878, 0.0232, 0.727], ["Sc", 0.9155, 0.0707, 0.6965], ["O", 0.4955, 0.4911, 0.9616], ["O", 0.9173, 0.5009, 0.8345], ["O", 0.819, 0.6571, 0.9614], ["O", 0.3389, 0.1762, 0.6652], ["O", 0.6801, 0.1952, 0.9082], ["Sc", 0.4708, 0.8481, 0.6946], ["O", 0.9838, 0.4801, 0.663], ["O", 0.008, 0.5035, 0.9617], ["O", 0.0119, 0.0059, 0.9618], ["O", 0.2889, 0.0301, 0.8478], ["O", 0.1757, 0.952, 0.7291], ["O", 0.9386, 0.9013, 0.909], ["O", 0.8899, 0.2254, 0.853], ["Sc", 0.9321, 0.5358, 0.7515], ["O", 0.1677, 0.3295, 0.664], ["Sc", 0.6706, 0.5255, 0.9313], ["O", 0.943, 0.2099, 0.9095], ["Hf", 0.7159, 0.4328, 0.8219], ["O", 0.4926, 0.3326, 0.914], ["O", 0.3082, 0.4662, 0.7252], ["Sc", 0.8407, 0.3201, 0.6942], ["O", 0.9715, 0.9089, 0.7883], ["O", 0.0633, 0.1217, 0.8432], ["O", 0.8388, 0.1753, 0.962], ["O", 0.5045, 0.5108, 0.6671], ["O", 0.2612, 0.4418, 0.9046], ["Hf", 0.1859, 0.6608, 0.9337], ["Sc", 0.3516, 0.4671, 0.8175], ["O", 0.5144, 0.9787, 0.8482], ["Sc", 0.6743, 0.1316, 0.7553], ["O", 0.4386, 0.6644, 0.838], ["Hf", 0.1271, 0.3708, 0.7502], ["O", 0.3565, 0.739, 0.9007], ["O", 0.6551, 0.8404, 0.6644], ["O", 0.6197, 0.5642, 0.7302], ["O", 0.6134, 0.7527, 0.7826], ["O", 0.3271, 0.6807, 0.665], ["O", 0.293, 0.7453, 0.7231], ["Hf", 0.4491, 0.0874, 0.8147], ["O", 0.1912, 0.1631, 0.9033], ["Sc", 0.9426, 0.2008, 0.8111], ["Sc", 0.1362, 0.625, 0.692], ["O", 0.8452, 0.17, 0.6641], ["O", 0.9765, 0.3921, 0.782], ["O", 0.6857, 0.3409, 0.9605]]}, "structure_after_r2scan": {"lattice_angstrom": [[9.228, 5.328, 0.0], [-9.228, 5.328, 0.0], [0.0, 0.0, 43.708]], "sites_fractional": [["Si", 0.9939, 0.4929, 0.626], ["Si", 0.1636, 0.8261, 0.6277], ["Si", 0.0019, 0.9988, 0.6269], ["Si", 0.1659, 0.3329, 0.6269], ["Si", 0.3302, 0.6652, 0.628], ["Si", 0.3305, 0.1649, 0.6271], ["Si", 0.4998, 0.5017, 0.6283], ["Si", 0.6672, 0.8359, 0.6273], ["Si", 0.4984, 0.9991, 0.6271], ["Si", 0.6642, 0.3288, 0.6283], ["Si", 0.8303, 0.6671, 0.6276], ["Si", 0.8347, 0.1661, 0.6255], ["C", 0.1632, 0.6616, 0.6128], ["C", 0.3303, 0.9969, 0.6135], ["C", 0.1661, 0.1657, 0.6125], ["C", 0.3336, 0.5007, 0.6134], ["C", 0.4986, 0.8324, 0.6135], ["C", 0.4993, 0.333, 0.614], ["C", 0.6654, 0.6678, 0.6131], ["C", 0.8344, 0.999, 0.6126], ["C", 0.6658, 0.165, 0.6127], ["C", 0.8287, 0.4984, 0.6137], ["C", 0.9994, 0.8308, 0.6131], ["C", 0.9995, 0.3315, 0.6116], ["Si", 0.166, 0.6655, 0.5695], ["Si", 0.3324, 0.9992, 0.5698], ["Si", 0.1665, 0.1664, 0.5694], ["Si", 0.3336, 0.5004, 0.5699], ["Si", 0.4997, 0.8329, 0.5698], ["Si", 0.5, 0.3335, 0.57], ["Si", 0.6663, 0.6669, 0.5697], ["Si", 0.8335, 0.9996, 0.5694], ["Si", 0.6663, 0.1664, 0.5694], ["Si", 0.832, 0.4997, 0.5698], ["Si", 0.9999, 0.8328, 0.5697], ["Si", 0.0002, 0.3331, 0.569], ["C", 0.1667, 0.5, 0.5551], ["C", 0.3333, 0.8333, 0.5551], ["C", 0.1667, 1.0, 0.5551], ["C", 0.3333, 0.3333, 0.5551], ["C", 0.5, 0.6667, 0.5551], ["C", 0.5, 0.1667, 0.5551], ["C", 0.6667, 0.5, 0.5551], ["C", 0.8333, 0.8333, 0.5551], ["C", 0.6667, 1.0, 0.5551], ["C", 0.8333, 0.3333, 0.5551], ["C", 0.0, 0.6667, 0.5551], ["C", 0.0, 0.1667, 0.5551], ["Si", 0.1667, 0.5, 0.5118], ["Si", 0.3333, 0.8333, 0.5118], ["Si", 0.1667, 1.0, 0.5118], ["Si", 0.3333, 0.3333, 0.5118], ["Si", 0.5, 0.6667, 0.5118], ["Si", 0.5, 0.1667, 0.5118], ["Si", 0.6667, 0.5, 0.5118], ["Si", 0.8333, 0.8333, 0.5118], ["Si", 0.6667, 1.0, 0.5118], ["Si", 0.8333, 0.3333, 0.5118], ["Si", 0.0, 0.6667, 0.5118], ["Si", 0.0, 0.1667, 0.5118], ["C", 0.1667, 0.6667, 0.4973], ["C", 0.3333, 0.0, 0.4973], ["C", 0.1667, 0.1667, 0.4973], ["C", 0.3333, 0.5, 0.4973], ["C", 0.5, 0.8333, 0.4973], ["C", 0.5, 0.3333, 0.4973], ["C", 0.6667, 0.6667, 0.4973], ["C", 0.8333, 0.0, 0.4973], ["C", 0.6667, 0.1667, 0.4973], ["C", 0.8333, 0.5, 0.4973], ["C", 0.0, 0.8333, 0.4973], ["C", 0.0, 0.3333, 0.4973], ["Si", 0.1667, 0.6667, 0.4541], ["Si", 0.3333, 0.0, 0.4541], ["Si", 0.1667, 0.1667, 0.4541], ["Si", 0.3333, 0.5, 0.4541], ["Si", 0.5, 0.8333, 0.4541], ["Si", 0.5, 0.3333, 0.4541], ["Si", 0.6667, 0.6667, 0.4541], ["Si", 0.8333, 0.0, 0.4541], ["Si", 0.6667, 0.1667, 0.4541], ["Si", 0.8333, 0.5, 0.4541], ["Si", 0.0, 0.8333, 0.4541], ["Si", 0.0, 0.3333, 0.4541], ["C", 1.0, 0.5, 0.4399], ["C", 0.1667, 0.8333, 0.4399], ["C", 0.0, 0.0, 0.4399], ["C", 0.1667, 0.3333, 0.4399], ["C", 0.3333, 0.6667, 0.4399], ["C", 0.3333, 0.1667, 0.4399], ["C", 0.5, 0.5, 0.4399], ["C", 0.6667, 0.8333, 0.4399], ["C", 0.5, 1.0, 0.4399], ["C", 0.6667, 0.3333, 0.4399], ["C", 0.8333, 0.6667, 0.4399], ["C", 0.8333, 0.1667, 0.4399], ["Si", 1.0, 0.5, 0.3966], ["Si", 0.1667, 0.8333, 0.3966], ["Si", 0.0, 0.0, 0.3966], ["Si", 0.1667, 0.3333, 0.3966], ["Si", 0.3333, 0.6667, 0.3966], ["Si", 0.3333, 0.1667, 0.3966], ["Si", 0.5, 0.5, 0.3966], ["Si", 0.6667, 0.8333, 0.3966], ["Si", 0.5, 1.0, 0.3966], ["Si", 0.6667, 0.3333, 0.3966], ["Si", 0.8333, 0.6667, 0.3966], ["Si", 0.8333, 0.1667, 0.3966], ["C", 0.1667, 0.6667, 0.3821], ["C", 0.3333, 0.0, 0.3821], ["C", 0.1667, 0.1667, 0.3821], ["C", 0.3333, 0.5, 0.3821], ["C", 0.5, 0.8333, 0.3821], ["C", 0.5, 0.3333, 0.3821], ["C", 0.6667, 0.6667, 0.3821], ["C", 0.8333, 0.0, 0.3821], ["C", 0.6667, 0.1667, 0.3821], ["C", 0.8333, 0.5, 0.3821], ["C", 0.0, 0.8333, 0.3821], ["C", 0.0, 0.3333, 0.3821], ["H", 0.1667, 0.6667, 0.3576], ["H", 0.3333, 0.0, 0.3576], ["H", 0.1667, 0.1667, 0.3576], ["H", 0.3333, 0.5, 0.3576], ["H", 0.5, 0.8333, 0.3576], ["H", 0.5, 0.3333, 0.3576], ["H", 0.6667, 0.6667, 0.3576], ["H", 0.8333, 0.0, 0.3576], ["H", 0.6667, 0.1667, 0.3576], ["H", 0.8333, 0.5, 0.3576], ["H", 0.0, 0.8333, 0.3576], ["H", 0.0, 0.3333, 0.3576], ["Si", 0.0006, 0.5011, 0.0009], ["Si", 0.1667, 0.8337, 0.0003], ["Si", 0.0024, 0.0028, 0.0004], ["Si", 0.1673, 0.3345, 0.0002], ["Si", 0.3342, 0.6663, 0.0003], ["Si", 0.3299, 0.1635, 0.9996], ["Si", 0.4997, 0.501, 0.999], ["Si", 0.67, 0.8382, 0.9985], ["Si", 0.5001, 0.0002, 0.9998], ["Si", 0.6705, 0.3357, 0.9994], ["Si", 0.8312, 0.6666, 0.9982], ["Si", 0.8347, 0.1702, 0.0004], ["C", 0.1671, 0.6678, 0.0144], ["C", 0.3324, 0.9996, 0.0143], ["C", 0.1676, 0.1675, 0.0146], ["C", 0.3346, 0.5007, 0.0144], ["C", 0.5016, 0.8341, 0.0136], ["C", 0.5001, 0.3324, 0.0128], ["C", 0.6662, 0.6686, 0.0132], ["C", 0.836, 0.0034, 0.0141], ["C", 0.6676, 0.1682, 0.0142], ["C", 0.8344, 0.502, 0.0141], ["C", 0.9993, 0.8336, 0.0134], ["C", 0.001, 0.3353, 0.0145], ["Si", 0.1666, 0.6669, 0.0576], ["Si", 0.3329, 0.9999, 0.0575], ["Si", 0.1669, 0.1667, 0.0576], ["Si", 0.3339, 0.5003, 0.0574], ["Si", 0.5005, 0.8332, 0.0571], ["Si", 0.4998, 0.3328, 0.0569], ["Si", 0.6662, 0.6671, 0.0568], ["Si", 0.8338, 0.0006, 0.0574], ["Si", 0.6668, 0.167, 0.0574], ["Si", 0.8333, 0.5002, 0.0574], ["Si", 0.9995, 0.8331, 0.0572], ["Si", 0.0001, 0.3336, 0.0577], ["C", 0.1667, 0.5, 0.0719], ["C", 0.3333, 0.8333, 0.0719], ["C", 0.1667, 1.0, 0.0719], ["C", 0.3333, 0.3333, 0.0719], ["C", 0.5, 0.6667, 0.0719], ["C", 0.5, 0.1667, 0.0719], ["C", 0.6667, 0.5, 0.0719], ["C", 0.8333, 0.8333, 0.0719], ["C", 0.6667, 1.0, 0.0719], ["C", 0.8333, 0.3333, 0.0719], ["C", 0.0, 0.6667, 0.0719], ["C", 0.0, 0.1667, 0.0719], ["Si", 0.1667, 0.5, 0.1152], ["Si", 0.3333, 0.8333, 0.1152], ["Si", 0.1667, 1.0, 0.1152], ["Si", 0.3333, 0.3333, 0.1152], ["Si", 0.5, 0.6667, 0.1152], ["Si", 0.5, 0.1667, 0.1152], ["Si", 0.6667, 0.5, 0.1152], ["Si", 0.8333, 0.8333, 0.1152], ["Si", 0.6667, 1.0, 0.1152], ["Si", 0.8333, 0.3333, 0.1152], ["Si", 0.0, 0.6667, 0.1152], ["Si", 0.0, 0.1667, 0.1152], ["C", 0.1667, 0.6667, 0.1296], ["C", 0.3333, 0.0, 0.1296], ["C", 0.1667, 0.1667, 0.1296], ["C", 0.3333, 0.5, 0.1296], ["C", 0.5, 0.8333, 0.1296], ["C", 0.5, 0.3333, 0.1296], ["C", 0.6667, 0.6667, 0.1296], ["C", 0.8333, 0.0, 0.1296], ["C", 0.6667, 0.1667, 0.1296], ["C", 0.8333, 0.5, 0.1296], ["C", 0.0, 0.8333, 0.1296], ["C", 0.0, 0.3333, 0.1296], ["Si", 0.1667, 0.6667, 0.1728], ["Si", 0.3333, 0.0, 0.1728], ["Si", 0.1667, 0.1667, 0.1728], ["Si", 0.3333, 0.5, 0.1728], ["Si", 0.5, 0.8333, 0.1728], ["Si", 0.5, 0.3333, 0.1728], ["Si", 0.6667, 0.6667, 0.1728], ["Si", 0.8333, 0.0, 0.1728], ["Si", 0.6667, 0.1667, 0.1728], ["Si", 0.8333, 0.5, 0.1728], ["Si", 0.0, 0.8333, 0.1728], ["Si", 0.0, 0.3333, 0.1728], ["C", 1.0, 0.5, 0.1871], ["C", 0.1667, 0.8333, 0.1871], ["C", 0.0, 0.0, 0.1871], ["C", 0.1667, 0.3333, 0.1871], ["C", 0.3333, 0.6667, 0.1871], ["C", 0.3333, 0.1667, 0.1871], ["C", 0.5, 0.5, 0.1871], ["C", 0.6667, 0.8333, 0.1871], ["C", 0.5, 1.0, 0.1871], ["C", 0.6667, 0.3333, 0.1871], ["C", 0.8333, 0.6667, 0.1871], ["C", 0.8333, 0.1667, 0.1871], ["Si", 1.0, 0.5, 0.2304], ["Si", 0.1667, 0.8333, 0.2304], ["Si", 0.0, 0.0, 0.2304], ["Si", 0.1667, 0.3333, 0.2304], ["Si", 0.3333, 0.6667, 0.2304], ["Si", 0.3333, 0.1667, 0.2304], ["Si", 0.5, 0.5, 0.2304], ["Si", 0.6667, 0.8333, 0.2304], ["Si", 0.5, 1.0, 0.2304], ["Si", 0.6667, 0.3333, 0.2304], ["Si", 0.8333, 0.6667, 0.2304], ["Si", 0.8333, 0.1667, 0.2304], ["C", 0.1667, 0.6667, 0.2449], ["C", 0.3333, 0.0, 0.2449], ["C", 0.1667, 0.1667, 0.2449], ["C", 0.3333, 0.5, 0.2449], ["C", 0.5, 0.8333, 0.2449], ["C", 0.5, 0.3333, 0.2449], ["C", 0.6667, 0.6667, 0.2449], ["C", 0.8333, 0.0, 0.2449], ["C", 0.6667, 0.1667, 0.2449], ["C", 0.8333, 0.5, 0.2449], ["C", 0.0, 0.8333, 0.2449], ["C", 0.0, 0.3333, 0.2449], ["H", 0.1667, 0.6667, 0.2693], ["H", 0.3333, 0.0, 0.2693], ["H", 0.1667, 0.1667, 0.2693], ["H", 0.3333, 0.5, 0.2693], ["H", 0.5, 0.8333, 0.2693], ["H", 0.5, 0.3333, 0.2693], ["H", 0.6667, 0.6667, 0.2693], ["H", 0.8333, 0.0, 0.2693], ["H", 0.6667, 0.1667, 0.2693], ["H", 0.8333, 0.5, 0.2693], ["H", 0.0, 0.8333, 0.2693], ["H", 0.0, 0.3333, 0.2693], ["Hf", 0.0985, 0.5402, 0.8128], ["O", 0.8245, 0.6794, 0.6655], ["O", 0.0958, 0.6702, 0.7769], ["O", 0.1519, 0.8036, 0.6653], ["O", 0.7107, 0.0468, 0.7929], ["Hf", 0.0695, 0.9483, 0.8251], ["Sc", 0.5131, 0.1617, 0.9369], ["O", 0.1641, 0.8298, 0.9616], ["O", 0.0573, 0.5076, 0.9041], ["O", 0.5546, 0.2188, 0.8474], ["O", 0.7175, 0.9453, 0.8944], ["O", 0.2334, 0.997, 0.7903], ["Sc", 0.7342, 0.6919, 0.8019], ["O", 0.1307, 0.3929, 0.8361], ["O", 0.7015, 0.3126, 0.7311], ["O", 0.0503, 0.1629, 0.7796], ["Sc", 0.2496, 0.2688, 0.6959], ["O", 0.8552, 0.8566, 0.7167], ["O", 0.1143, 0.7857, 0.9038], ["O", 0.4204, 0.9028, 0.7863], ["O", 0.3064, 0.2982, 0.8488], ["O", 0.3522, 0.0297, 0.9056], ["O", 0.661, 0.3088, 0.6664], ["Sc", 0.5544, 0.839, 0.8138], ["O", 0.6369, 0.6478, 0.8968], ["Sc", 0.013, 0.9889, 0.7514], ["O", 0.0552, 0.1584, 0.72], ["O", 0.8125, 0.4884, 0.9057], ["O", 0.1704, 0.3312, 0.9634], ["O", 0.7674, 0.1099, 0.7202], ["O", 0.0045, 0.994, 0.6646], ["Hf", 0.1384, 0.972, 0.9286], ["Sc", 0.9684, 0.6052, 0.8756], ["Sc", 0.0098, 0.8229, 0.6927], ["O", 0.2437, 0.509, 0.7821], ["Hf", 0.2982, 0.8576, 0.8749], ["O", 0.9782, 0.6429, 0.7156], ["Sc", 0.6758, 0.0936, 0.8726], ["O", 0.166, 0.6974, 0.8462], ["O", 0.7534, 0.5102, 0.7799], ["Hf", 0.1085, 0.2684, 0.8741], ["O", 0.4943, 0.0016, 0.6649], ["Hf", 0.5506, 0.3648, 0.7529], ["O", 0.4318, 0.4104, 0.7803], ["O", 0.317, 0.1509, 0.9608], ["Hf", 0.8431, 0.0159, 0.9344], ["O", 0.6932, 0.8646, 0.9614], ["O", 0.5423, 0.7431, 0.7183], ["Hf", 0.2533, 0.8561, 0.7546], ["Hf", 0.6589, 0.6735, 0.6942], ["Hf", 0.7907, 0.818, 0.8752], ["O", 0.4975, 0.0085, 0.9632], ["Sc", 0.387, 0.2118, 0.8767], ["O", 0.9408, 0.7776, 0.8521], ["Sc", 0.4823, 0.1582, 0.6923], ["O", 0.6404, 0.5274, 0.833], ["O", 0.4041, 0.2443, 0.722], ["O", 0.0059, 0.418, 0.7228], ["O", 0.5646, 0.222, 0.7867], ["O", 0.7262, 0.8408, 0.8336], ["Hf", 0.8785, 0.3501, 0.9278], ["O", 0.3202, 0.6596, 0.9631], ["Sc", 0.4353, 0.5864, 0.7509], ["Sc", 0.4365, 0.6272, 0.8868], ["Sc", 0.317, 0.3377, 0.9358], ["O", 0.4567, 0.0042, 0.7272], ["Sc", 0.8654, 0.0313, 0.6927], ["O", 0.4955, 0.4906, 0.9612], ["O", 0.9029, 0.4885, 0.835], ["O", 0.8205, 0.657, 0.9613], ["O", 0.3315, 0.1663, 0.6649], ["O", 0.6837, 0.1911, 0.9106], ["Sc", 0.4547, 0.8396, 0.6964], ["O", 0.9767, 0.4718, 0.6633], ["O", 0.005, 0.503, 0.9624], ["O", 0.009, 0.0078, 0.9619], ["O", 0.2633, 0.0069, 0.8484], ["O", 0.1438, 0.9328, 0.7301], ["O", 0.9397, 0.9138, 0.9093], ["O", 0.8497, 0.2082, 0.8508], ["Sc", 0.9154, 0.5153, 0.7519], ["O", 0.1678, 0.3327, 0.6637], ["Sc", 0.6725, 0.523, 0.9314], ["O", 0.9583, 0.217, 0.9092], ["Hf", 0.699, 0.3923, 0.8211], ["O", 0.4934, 0.3302, 0.9131], ["O", 0.2774, 0.4258, 0.7259], ["Sc", 0.827, 0.3055, 0.6936], ["O", 0.9328, 0.8582, 0.7889], ["O", 0.0156, 0.0812, 0.8447], ["O", 0.8414, 0.1782, 0.9624], ["O", 0.5117, 0.5174, 0.6659], ["O", 0.2806, 0.4366, 0.8988], ["Hf", 0.1786, 0.6658, 0.9357], ["Sc", 0.3524, 0.4548, 0.8189], ["O", 0.4839, 0.9445, 0.8474], ["Sc", 0.6436, 0.1064, 0.7543], ["O", 0.4237, 0.6451, 0.8419], ["Hf", 0.0987, 0.336, 0.752], ["O", 0.3497, 0.7453, 0.9035], ["O", 0.6731, 0.8471, 0.6657], ["O", 0.606, 0.5473, 0.7307], ["O", 0.5718, 0.7076, 0.7845], ["O", 0.3227, 0.675, 0.6657], ["O", 0.2793, 0.7253, 0.725], ["Hf", 0.4202, 0.0551, 0.8141], ["O", 0.1945, 0.1587, 0.9037], ["Sc", 0.9071, 0.1671, 0.8115], ["Sc", 0.1288, 0.6035, 0.6931], ["O", 0.8408, 0.1672, 0.663], ["O", 0.9501, 0.363, 0.7834], ["O", 0.6807, 0.3404, 0.9611]]}, "definitions": "The barrier for holes is the channel's valence edge less the insulator's, and that for electrons is the insulator's conduction edge less the channel's. By our own rule, the glass's valence edge passes over one filled level for every 20 anions, which in oxides usually puts it 0.2 to 0.7 eV under the highest, and with nitrogen can put it further. Its conduction edge passes over up to as many empty levels that are spread over fewer than ten atoms.", "run_times": ["r²SCAN and HSE06 on the channel's crystal (8 atoms): 8 s on 16 vCPUs (Intel Xeon).", "melt, quench and vibrations of the glass with PET-MAD, 6 runs (108 atoms): 1,511 to 1,806 s each on 4 vCPUs (AMD EPYC).", "r²SCAN relaxation of the glass in the DFT code, 6 runs (108 atoms): 99 to 429 s each on 16 vCPUs (AMD EPYC).", "levels of the glass in the DFT code, once with HSE06 and twice with dielectric-dependent PBE0, 6 runs (108 atoms): 391 to 631 s each on 16 vCPUs (AMD EPYC).", "melt and quench of the insulator on the channel with PET-MAD, 10 runs (280 atoms): 1,026 to 1,794 s each on 16 vCPUs (AMD EPYC, Intel Xeon).", "r²SCAN relaxation of the stack in the DFT code, 10 runs (376 atoms): 230 to 771 s each on 16 vCPUs (AMD EPYC, Intel Xeon)."]}